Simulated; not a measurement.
{"subject": "Diffusion of one Cr adatom on Ru(10-10)", "series": ["Adatoms on Ru(10-10), in which the adatom changes", "Cr adatoms on metals' hcp (10-10) faces, in which the substrate's metal changes"], "substrate": "The cell has Ru₆₄ and one adatom, in 10.76 × 8.49 Å at 90°, and is 23.3 Å high. It was cut from the hcp crystal (a = 2.691 Å in PBEsol, and r²SCAN+rVV10's c/a of 1.577), with close-packed rows along x, and its lowest 24 atoms are held. The clean slab was relaxed in each semilocal method, also from one random shake, which found nothing lower by over 0.02 eV. No other reconstruction was tried, whatever the real face does.", "method": {"PBEsol": "Plane-wave PAW in the DFT code, with a cutoff of 420 eV (the middle of a smooth one), 3 × 4 k-points shifted off Γ, Gaussian smearing of 0.15 eV extrapolated to zero, and a dipole correction. Spin is collinear, with a free moment. Each site and saddle is converged to 0.03 eV/Å on DFT's own forces, and each saddle's DFT curvature along its path is negative or nearly zero, unless a doubt says otherwise. Forces had an SCF tolerance of 1e-6 eV an atom, which is looser than the default. Each energy had the default, and the program's search for lower electronic states. In a magnetic slab that search keeps the order of the slab's moments.", "r²SCAN+rVV10": "Converged in the same way at its own lattice constant (+0.2%), with a cutoff of 510 eV. Its points began at PBEsol's, and it had no search of its own for other sites or paths.", "RPBE": "Converged in the same way at its own lattice constant (+1.6%), with a cutoff of 420 eV. Its points began at PBEsol's, and it had no search of its own for other sites or paths.", "search": "The learned potential PET-OMat-S v1.0.0, corrected to this case's 19 PBEsol points, proposed the structures. From 10 unlike places it found 1 site and traced 2 paths between sites, and 1 exchange with one surface atom, of which DFT followed the lowest if it came within about 0.6 eV of the hops. Every energy here is DFT's, but which sites a saddle joins, and the stability of each point in other directions, rest on that corrected potential. An exchange that DFT didn't follow can still end far below the adatom's lowest site.", "left_out": "The energies have no zero-point or thermal part, and no spin–orbit coupling. The cell is neutral, and the surface has no defects but those named."}, "known_errors": ["Against 87 measured barriers on flat faces, mostly of metals, r²SCAN+rVV10's median error is 26% (0.08 eV), more often too high than too low, which misses our mark of 20%. Between cases that share an adatom or a substrate and differ by over 0.1 eV, it has the right order in 169 of 186 pairs, with a mean error of 47% of the mean difference. The measurements have errors too, and those of different laboratories sometimes differ severalfold. On the 67 that all three have, the median errors are 25% in r²SCAN+rVV10, 26% in PBEsol and 19% in RPBE.", "Against 26 measured adsorption energies of metal atoms, nearly all on metals, r²SCAN+rVV10's median error is 26% (0.53 eV; always guessing the measured median gives 15%), and it binds too strongly in 21. That misses our mark of 10%.", "A harder search from other starts, begun on another potential, was made for 24 random cases of this sort. It changed none of 31 barriers by over 0.03 eV, and 2 more had a value in only one of the searches. Rearranged structures are only met by chance, and it met one over 0.1 eV below the usual search's lowest in 1 of those cases. In one its lowest site was 1.6 eV (20%) higher.", "In 15 random cases on flat metals, two more layers with a finer k-mesh and more vacuum changed barriers by a mean of 0.01 eV (2% of their mean size) and at most 0.03 eV, and adsorption energies by a mean of 0.04 eV (1% or less of their mean size) and at most 0.14 eV. In 1 case the larger cell gave no barrier. In one more the two cells' lowest sites were unlike structures, 2.8 eV apart.", "In 11 random cases on flat metals, a wider cell changed barriers by a mean of 0.01 eV (3% of their mean size) and at most 0.07 eV, and adsorption energies by a mean of 0.04 eV (1% of their mean size) and at most 0.11 eV. In one more the two cells' lowest sites were unlike structures, 1.1 eV apart."], "meanings": "An adsorption energy is from the clean slab and the free atom, and is negative where the atom binds. A barrier for hopping is the highest saddle on the lowest route that was found from the adatom's lowest site to a copy of it, less that site's energy. A structure counts as rearranged, and not as a site, if an atom of the slab has left its place, or if the adatom lies over 2 Å below where it would touch the slab from above (by covalent radii).", "doubts": ["Some of these results are doubtful; see the notes after them."], "energies_eV": {"barrier for hopping, in the easiest direction": {"PBEsol": 0.201, "r²SCAN+rVV10": 0.154, "RPBE": 0.15}, "barrier for hopping, in any other direction": {"PBEsol": 0.976, "r²SCAN+rVV10": 1.022, "RPBE": 0.869}, "adsorption energy": {"PBEsol": -4.115, "r²SCAN+rVV10": -3.643, "RPBE": -3.194}}, "agreement_between_methods": ["The barrier for hopping spans 0.051 eV among these 3 methods, or 30% of their mean size.", "The adsorption energy spans 0.921 eV among these 3 methods, or 25% of their mean size.", "They agree on the sign of each energy that more than one of them gives."], "rates_per_second": {"about": "At 25, 100, 250 and 400 °C, for crossing one copy of that saddle from the site that its barrier counts from, by transition-state theory with no tunnelling or recrossing. Every method takes PBEsol's prefactors, which treat the adatom alone, on a held slab, as a quantum harmonic oscillator. The prefactors haven't been checked against measurements, and an error of 0.1 eV in a barrier changes a rate 49-fold at 25 °C and 5.6-fold at 400 °C.", "hopping, in the easiest direction": {"prefactor": "4.2e12, 4.2e12, 4.2e12, 4.2e12 (from vibrations of 2.2, 3.6 and 5.6 THz at the site, and 1.6 and 6.5 THz across the saddle)", "note": "The barrier is under 3 kT from 400 °C in r²SCAN+rVV10 and RPBE. The motion is then no longer by separate hops, and the rate is only a scale.", "PBEsol": "1.7e9, 8.0e9, 4.8e10, 1.3e11", "r²SCAN+rVV10": "1.0e10, 3.5e10, 1.4e11, 2.9e11", "RPBE": "1.2e10, 3.9e10, 1.5e11, 3.1e11", "fastest_over_slowest": "7.3, 4.9, 3.1, 2.4"}, "hopping, in any other direction": {"prefactor": "1.9e12, 1.9e12, 1.9e12, 1.9e12 (from vibrations of 2.2, 3.6 and 5.6 THz at the site, and 4.3 and 5.2 THz across the saddle)", "PBEsol": "6.2e-5, 1.3e-1, 7.7e2, 9.6e4", "r²SCAN+rVV10": "1.0e-5, 3.1e-2, 2.8e2, 4.3e4", "RPBE": "4.0e-3, 3.6e0, 8.2e3, 6.0e5", "fastest_over_slowest": "3.9e2, 1.2e2, 30, 14"}}, "routes_in_PBEsol": {"barrier for hopping, in the easiest direction": "The route runs along the close-packed rows. On the corrected potential the route has 1 move, of 2.7 Å, and advances by (2.7, 0.0) Å.", "barrier for hopping, in any other direction": "The route runs across the close-packed rows. On the corrected potential the route has 1 move, of 4.2 Å, and advances by (0.0, 4.2) Å."}, "sites_and_saddles_in_PBEsol": {"lowest site": {"place": "a long bridge, in the trough", "nearest_neighbours_A": "1 Ru at 2.48, 1 Ru at 2.49, 2 Ru at 2.51", "height_over_the_clean_slab's_outermost_atom_A": 1.4, "most_displaced_atom_of_the_slab": "Ru, by 0.04 Å", "adatom's_Bader_charge_e": 0.61, "adatom's_Hirshfeld_moment_muB": 2.92, "cell's_moment_muB": 1.48, "change_in_the_work_function_eV": -0.44, "atoms_around_the_adatom_A": "Cr 0.00 0.00 0.00; Ru -1.37 0.00 -2.07; Ru 1.38 0.00 -2.07; Ru 0.00 2.10 -1.37; Ru 0.00 -2.11 -1.37; Ru -2.69 2.14 -1.38; Ru -2.69 -2.14 -1.38; Ru 2.69 2.14 -1.38; Ru 2.69 -2.14 -1.38"}, "saddle of the hop in the easiest direction": {"energy_over_the_lowest_site_eV": 0.201, "place": "a hollow of the trough", "nearest_neighbours_A": "1 Ru at 2.24", "height_over_the_clean_slab's_outermost_atom_A": 1.45, "most_displaced_atom_of_the_slab": "Ru, by 0.14 Å", "adatom's_Bader_charge_e": 0.59, "adatom's_Hirshfeld_moment_muB": 3.26, "cell's_moment_muB": 1.95, "change_in_the_work_function_eV": -0.4, "adatom's_rough_share_of_the_motion_along_the_path": 0.92, "atoms_around_the_adatom_A": "Cr 0.00 0.00 0.00; Ru 0.00 0.00 -2.24; Ru 1.31 -2.10 -1.41; Ru -1.32 -2.10 -1.41; Ru 1.31 2.11 -1.41; Ru -1.32 2.11 -1.41; Ru 2.70 0.00 -2.08; Ru -2.70 0.00 -2.08"}, "saddle of the hop in another direction": {"energy_over_the_lowest_site_eV": 0.976, "place": "a short bridge, on a row", "nearest_neighbours_A": "1 Ru at 2.17, 1 Ru at 2.18", "height_over_the_clean_slab's_outermost_atom_A": 1.69, "most_displaced_atom_of_the_slab": "Ru, by 0.13 Å", "adatom's_Bader_charge_e": 0.51, "adatom's_Hirshfeld_moment_muB": 2.24, "cell's_moment_muB": 1.02, "change_in_the_work_function_eV": -0.62, "adatom's_rough_share_of_the_motion_along_the_path": 0.97, "atoms_around_the_adatom_A": "Cr 0.00 0.00 0.00; Ru -1.45 -0.01 -1.62; Ru 1.45 -0.01 -1.62; Ru 0.00 2.09 -2.32; Ru 0.00 -2.12 -2.32; Ru 0.00 -0.01 -3.90; Ru -2.71 2.11 -2.35; Ru 2.71 2.11 -2.35; Ru -2.71 -2.14 -2.35; Ru 2.71 -2.14 -2.35"}}, "clean_surface": {"work_function_eV": {"PBEsol": 4.86, "r²SCAN+rVV10": 4.87, "RPBE": 4.57}, "top_layer's_d_band_centre_from_the_Fermi_level_eV": {"PBEsol": {"Ru": -1.56}}, "largest_Hirshfeld_moment_of_an_atom_muB": {"PBEsol": 0.0, "r²SCAN+rVV10": 0.99, "RPBE": 0.15}}, "free_atom": {"moment_muB": {"PBEsol": 6.0, "r²SCAN+rVV10": 6.0, "RPBE": 6.0}}, "notes_on_the_results": {"doubts": ["For the clean slab, the program warned in RPBE that it couldn't confirm the electronic state as the lowest.", "The clean slab is magnetic in r²SCAN+rVV10 (up to 0.99 μB on an atom) and RPBE (up to 0.15 μB on an atom), but not in PBEsol. That magnetism may be an error of the functional, which its values then carry."]}, "run_times": ["r²SCAN+rVV10 relaxation of a bulk metal in the DFT code (2 atoms): 12 s on 8 vCPUs (AMD EPYC).", "r²SCAN+rVV10 relaxation of a clean slab (64 atoms): 2,455 s on 16 vCPUs (AMD EPYC).", "PBEsol relaxation of a bulk metal in the DFT code (2 atoms): 8 s on 8 vCPUs (AMD EPYC).", "PBEsol relaxation of a clean slab, 2 runs (64 atoms): 76 to 280 s each on 16 vCPUs (AMD EPYC).", "search for sites and paths on the learned potential PET-OMat-S v1.0.0 (65 atoms): 103 s on 8 vCPUs (AMD EPYC).", "PBEsol single points that steer the search in the DFT code, 4 runs (65 atoms): 14 to 22 s each on one H100.", "search for sites and paths on the learned potential PET-OMat-S v1.0.0, corrected to the DFT points so far, 2 runs (65 atoms): 147 to 197 s each on 8 vCPUs (AMD EPYC, Intel Xeon).", "PBEsol points that settle a minimum, and its search for lower states, in the DFT code (65 atoms): 41 s on one H100.", "PBEsol points that settle a saddle, and its search for lower states, in the DFT code, 2 runs (65 atoms): 38 to 43 s each on one H100.", "PBEsol single point of a clean slab, with the search for lower states, in the DFT code (64 atoms): 304 s on 16 vCPUs (AMD EPYC).", "PBEsol states of a free atom in the DFT code (1 atoms): 10 s on 8 vCPUs (AMD EPYC).", "PBEsol single points for the adatom's vibrations in the DFT code, 3 runs (65 atoms): 30 to 37 s each on one H100.", "r²SCAN+rVV10 single point of a clean slab, with the search for lower states, in the DFT code (64 atoms): 709 s on 16 vCPUs (AMD EPYC).", "r²SCAN+rVV10 states of a free atom in the DFT code (1 atoms): 31 s on 8 vCPUs (AMD EPYC).", "r²SCAN+rVV10 points that settle a minimum, and its search for lower states, in the DFT code (65 atoms): 88 s on one H100.", "r²SCAN+rVV10 points that settle a saddle, and its search for lower states, in the DFT code, 2 runs (65 atoms): 123 to 232 s each on one H100.", "RPBE relaxation of a bulk metal in the DFT code (2 atoms): 8 s on 8 vCPUs (AMD EPYC).", "RPBE relaxation of a clean slab, 2 runs (64 atoms): 275 to 700 s each on 16 vCPUs (AMD EPYC).", "RPBE single point of a clean slab, with the search for lower states, in the DFT code (64 atoms): 971 s on 16 vCPUs (AMD EPYC).", "RPBE states of a free atom in the DFT code (1 atoms): 10 s on 8 vCPUs (AMD EPYC).", "RPBE points that settle a minimum, and its search for lower states, in the DFT code (65 atoms): 73 s on one H100.", "RPBE points that settle a saddle, and its search for lower states, in the DFT code, 2 runs (65 atoms): 97 to 131 s each on one H100."]}